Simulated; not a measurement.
{"formula": "Ca2MnAl2Si3O13", "space_group": "P2_1/m", "property": "Bader charges", "method": {"name": "r²SCAN+U (U = 1.7 eV on Mn), with Bader's analysis of the density", "program": "our DFT code", "known_error": "In our tests on over 100 crystals, our DFT code's and VASP's mean charges of an element differed by 0.01 e in the median, and by about 0.3 e at most, in perchlorates, where our DFT code's match a calculation with all the electrons."}, "notes": ["Sites are numbered by element in the order of the structure's list, and are given only where an element's atoms differ by 0.05 e or more.", "A Bader charge is not an oxidation state: in a salt it's usually smaller, and in an alloy it also counts how the atoms share the space.", "Our own script averages the atoms' charges, and gives any maximum of the density on a bond between two like atoms of a non-metal or metalloid to those atoms.", "The remaining notes are on the crystal's structure and ground state.", "In our tests on oxides, the gap in r²SCAN with a U missed measured ones by 0.5 eV on average, and was about as often too wide as too narrow.", "r²SCAN+U can choose the wrong magnetic order, or give one to a crystal that really has none."], "caution": "The crystal's structure or ground state is in some doubt; see the notes after the results.", "values": {"mean_charges_e": {"Ca": 1.64, "Mn": 2.08, "Al": 2.59, "Si": 3.32, "O": -1.58}, "charges_of_unlike_sites_e": {"O1": -1.27, "O2": -1.61, "O3": -1.63, "O4": -1.7, "O5": -1.68, "O6": -1.7, "O7": -1.36, "O8": -1.68, "O9": -1.44, "O10": -1.66}, "mean_basin_volumes_Å3": {"Ca": 12.0, "Mn": 6.6, "Al": 3.4, "Si": 2.8, "O": 14.8}}, "structure": {"cell": {"a": 8.879, "b": 5.729, "c": 10.079, "beta": 111.6}, "sites": [["Ca", "2e", 0.2203, 0.25, 0.5882], ["Ca", "2e", 0.5842, 0.25, 0.8382], ["Mn", "2a", 0, 0, 0], ["Al", "2d", 0.5, 0, 0.5], ["Al", "2e", 0.9769, 0.25, 0.2806], ["Si", "2e", 0.3027, 0.25, 0.981], ["Si", "2e", 0.6014, 0.25, 0.2652], ["Si", "2e", 0.8669, 0.25, 0.675], ["O", "2e", 0.028, 0.25, 0.1268], ["O", "2e", 0.3114, 0.25, 0.8282], ["O", "2e", 0.3699, 0.25, 0.4459], ["O", "2e", 0.4936, 0.25, 0.0919], ["O", "2e", 0.6723, 0.25, 0.6168], ["O", "2e", 0.7884, 0.25, 0.2864], ["O", "2e", 0.9428, 0.25, 0.8588], ["O", "4f", 0.0589, 0.5158, 0.3696], ["O", "4f", 0.2182, 0.0187, 0.0202], ["O", "4f", 0.4401, 0.5185, 0.6645]], "relaxed_in": "r²SCAN+U (U = 1.7 eV on Mn)", "starting_structure": "a calculated one from the Alexandria database"}, "ground_state": {"method": "r²SCAN+U", "program": "our DFT code", "energy_above_hull_meV_per_atom": 67, "magnetic_order": "ferromagnetic", "kind_of_order_is_decided_in_this_method": false}, "notes_on_the_results": {"notes": ["The remaining notes are on the crystal's structure and ground state.", "The magnetic order is undecided, since the lowest states are too close to rank with confidence."]}, "run_times": {"this_property": ["Our DFT code, r²SCAN+U single point with Bader charges (42 atoms, 96 k-points, spin-polarised): 1.7 min on 16 vCPUs (AMD EPYC)."]}}